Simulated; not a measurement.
{"formula": "Cs2ThBr8", "space_group": "C2/m", "property": "Bader charges", "method": {"name": "r²SCAN+rVV10, with Bader's analysis of the density", "program": "our DFT code", "known_error": "In our tests on over 100 crystals, our DFT code's and VASP's mean charges of an element differed by 0.01 e in the median, and by about 0.3 e at most, in perchlorates, where our DFT code's match a calculation with all the electrons."}, "notes": ["Sites are numbered by element in the order of the structure's list, and are given only where an element's atoms differ by 0.05 e or more.", "A Bader charge is not an oxidation state: in a salt it's usually smaller, and in an alloy it also counts how the atoms share the space.", "Our own script averages the atoms' charges, and gives any maximum of the density on a bond between two like atoms of a non-metal or metalloid to those atoms.", "The values leave out spin–orbit coupling.", "The remaining notes are on the crystal's structure and ground state.", "The gap of a halide in r²SCAN+rVV10 is typically 25 to 35% too narrow, by our tests."], "structure": {"cell": {"a": 11.629, "b": 11.001, "c": 8.742, "beta": 120.1}, "sites": [["Cs", "4i", 0.2149, 0, 0.614], ["Th", "2a", 0, 0, 0], ["Br", "4i", 0.279, 0, 0.2548], ["Br", "4i", 0.4348, 0, 0.0715], ["Br", "8j", 0.0285, 0.1748, 0.7815]], "relaxed_in": "r²SCAN+rVV10", "starting_structure": "a calculated one from the Alexandria database"}, "values": {"mean_charges_e": {"Cs": 0.87, "Th": 2.46, "Br": -0.52}, "charges_of_unlike_sites_e": {"Br1": -0.6, "Br2": -0.11, "Br3": -0.69}, "mean_basin_volumes_Å3": {"Cs": 39.1, "Th": 21.4, "Br": 41.1}}, "ground_state": {"method": "r²SCAN+rVV10", "program": "our DFT code", "energy_above_hull_meV_per_atom": 89, "magnetic_order": "none"}, "notes_on_the_results": {"notes": ["The basins leave out 12% of the cell, where the density is under 0.001 electrons per bohr³."]}, "run_times": {"this_property": ["Our DFT code, r²SCAN+rVV10 single point with Bader charges (11 atoms, 80 k-points): 10 s on 16 vCPUs (Intel Xeon)."]}}